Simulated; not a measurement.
{"formula": "Ca2Ti3O8", "space_group": "C2/m", "property": "electric field gradients and quadrupole couplings", "method": {"name": "r²SCAN", "program": "dft", "known_error": "In our tests on 74 crystals, 83 quadrupole couplings of various elements lay typically 10% from the measured ones, and within 25% four times in five, though small ones can be far off."}, "notes": ["The gradients are for atoms at rest. Vzz is the tensor's principal value of largest size. A coupling is the size of eQVzz/h, for the isotope's tabulated quadrupole moment Q (Stone, IAEA, INDC(NDS)-0833, 2021). A site's number counts its element's sites in the structure's order.", "The remaining notes are on the crystal's structure and ground state.", "In a wide-gap oxide of Ti, V, Nb, Ta, Mo or W, the gap in r²SCAN is typically 0 to 15% below the measured edge of absorption, by our tests."], "values": {"sites": {"Ca": {"Vzz_1e21_V_per_m2": -2.73, "asymmetry": 0.01, "isotope": "43Ca", "quadrupole_coupling_size_MHz": 2.69, "highest_NQR_line_MHz": 0.577}, "Ti1": {"Vzz_1e21_V_per_m2": -3.08, "asymmetry": 0.12, "Vzz_axis": "at 49° to its shortest bond (to O)", "isotope": "49Ti", "quadrupole_coupling_size_MHz": 18.4, "highest_NQR_line_MHz": 3.94}, "Ti2": {"Vzz_1e21_V_per_m2": 4.1, "asymmetry": 0.76, "Vzz_axis": "at 49° to its shortest bond (to O)", "isotope": "49Ti", "quadrupole_coupling_size_MHz": 24.5, "highest_NQR_line_MHz": 4.92}, "O1": {"Vzz_1e21_V_per_m2": 2.21, "asymmetry": 0.34, "isotope": "17O", "quadrupole_coupling_size_MHz": 1.37, "highest_NQR_line_MHz": 0.402}, "O2": {"Vzz_1e21_V_per_m2": -1.57, "asymmetry": 0.58, "isotope": "17O", "quadrupole_coupling_size_MHz": 0.973, "highest_NQR_line_MHz": 0.276}, "O3": {"Vzz_1e21_V_per_m2": -1.86, "asymmetry": 0.26, "isotope": "17O", "quadrupole_coupling_size_MHz": 1.15, "highest_NQR_line_MHz": 0.341}}}, "structure": {"cell": {"a": 11.134, "b": 6.07, "c": 5.05, "beta": 110.51}, "sites": [["Ca", "4i", 0.2747, 0, 0.8382], ["Ti", "2a", 0, 0, 0], ["Ti", "4h", 0, 0.2662, 0.5], ["O", "4i", 0.0994, 0, 0.4054], ["O", "4i", 0.3965, 0, 0.548], ["O", "8j", 0.1037, 0.2201, 0.8933]], "relaxed_in": "r²SCAN", "starting_structure": "a calculated one from the Materials Project"}, "ground_state": {"method": "r²SCAN", "program": "dft", "energy_above_hull_meV_per_atom": 9, "magnetic_order": "none"}, "run_times": {"this_property": ["r²SCAN single point with electric field gradients (13 atoms, 240 k-points): 20 s on 4 vCPUs (Intel Xeon)."]}}